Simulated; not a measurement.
{"formula": "Si", "space_group": "Fd-3m", "property": "point defect", "of": {"defect": "Er on Si's site"}, "method": {"name": "r²SCAN supercell at one k-point, searched from several starting structures in PBEsol, corrected for its size, and set against HSE06's band edges, with the energies from a larger supercell of 256 atoms, with the 4f electrons of Er held in the core, as many as Er³⁺ has", "program": "VASP 6.6.1, with our DFT code for the band edges and the permittivity, and pydefect 0.10.1 for the correction", "known_error": "This sort of defect wasn't checked systematically, but donors' levels deeper than 0.1 eV were 0.4 eV from measured ones on average, and anion vacancies' 0.6 eV; any level at which the 4f shell of Er gains or loses an electron is missing, and so is any charge that needs one; formation energies were 0.5 eV off for Schottky and Frenkel pairs, nearly all in halides, and a like calculation of neutral oxygen vacancies was 0.8 eV off; those tests had no larger supercell. None of our checks against measurement used the larger supercell that is used here, or its k-point."}, "notes": ["Charges from +1 to −1 were calculated, in a supercell of 54 atoms whose images lie 11.5 Å apart. There, at one mean-value k-point, away from Γ, VASP relaxed ten defect structures with PBEsol, and then, with r²SCAN, the best at each charge that the defect held. A relaxation stops, often at its first step in the second functional, once it is predicted to gain under 4 meV more in the first or 8 meV in the second, and that gain is counted. One that runs out of steps may have up to 50 meV left. The size correction (after Kumagai and Oba) uses a static permittivity of 11.7.", "The 4f electrons of Er are held in the core, so any band edge, level or trapping that they would bring is left out."], "caution": "Some of these results are doubtful; see the notes after them.", "values": {"host_band_gap_eV": 1.15, "stable_charges": [1, 0, -1], "transition_levels": [{"charges": "+1/0", "above_valence_band_eV": 0.41, "below_conduction_band_eV": 0.73}, {"charges": "0/-1", "above_valence_band_eV": 0.63, "below_conduction_band_eV": 0.51}], "formation_energy_with_fermi_level_at_valence_band_top_eV": {"+1": 3.86, "0": 4.27, "-1": 4.91}, "formation_energy_with_fermi_level_in_mid_gap_eV": 4.27, "growth_for_these_energies": {"favours_the_defect": "most", "chemical_potentials_from_elements_at_0_K_eV": {"Er": -1.9, "Si": 0.0}, "in_equilibrium_with": ["solid Er₁₀Si₁₇ (structure by analogy)"]}, "unpaired_electrons_outside_4f_shells": {"+1": 0, "0": 1, "-1": 0}}, "measured": ["Measured on Si (Fd-3m): defect level below the conduction band 170 meV, or 0.17 eV (for Er, donor, Er-related defect, thermal activation energy of photocurrent, junction photocurrent spectroscopy).", "Measured on Si (Fd-3m): defect level below the conduction band 170 meV (for Er, donor, Er-related defect, thermal activation energy of photocurrent, junction photocurrent spectroscopy)."], "structure": {"origin_choice": 2, "cell": {"a": 5.444}, "sites": [["Si", "8a", 0.125, 0.125, 0.125]], "relaxed_in": "r²SCAN", "starting_structure": "a measured one from the Crystallography Open Database"}, "ground_state": {"method": "r²SCAN", "program": "our DFT code", "energy_above_hull_meV_per_atom": 0, "magnetic_order": "none"}, "notes_on_the_results": {"notes": ["Aligned by the mean electrostatic potential, HSE06's valence-band top lies 0.27 eV below r²SCAN's, and its conduction-band bottom 0.09 eV above r²SCAN's, whose gap is 0.79 eV with the supercell's settings. Unless it is said below, a deep level stays put while those edges move, so its depth changes by that edge's shift.", "With r²SCAN, VASP also relaxed the states that come within 1 eV of being stable in a larger supercell, of 256 atoms whose images lie 18.9 Å apart, and corrected them likewise. That changed their energies by +0.87 eV at +1, +0.52 eV at 0 and +0.28 eV at −1. That cell is body-centred cubic, and its one k-point, the zone's corner P, at (¼, ¼, ¼), keeps the whole symmetry of a tetrahedral site. The first cell's k-point doesn't, and so it splits degenerate levels, and can lower a defect's energy and distort it falsely. So a distortion that is described here may be partly or wholly false. The results include those changes, while the structures and the energy of any state that wasn't run there are the first cell's. Counting from the valence-band top, the first cell alone gave (+1/0) at 0.77 eV; (0/−1) at 0.88 eV. A still larger cell might move (+1/0), (0/−1) and the formation energy by up to as much again, either way.", "The structure changes from the first supercell to the larger, by about 0.4 Å at a charge of 0. So the energy at such a charge is that of the new form, while any structure that is described for it is the first cell's, which a larger crystal may not have.", "At a charge of −1, it has 6 Si at 2.70 to 3.12 Å, where Si had 4 Si at 2.36 Å, and lies 1.0 Å off the site, and one Si atom has moved 1.4 Å away from the defect's site. At a charge of 0, with one unpaired electron and 54% of the atoms' spin on two Si and one Er, it has 6 Si at 2.68 to 3.18 Å, where Si had 4 Si at 2.36 Å, and lies 1.0 Å off the site, and one Si atom has moved 1.2 Å away from the defect's site. At a charge of +1, it has 4 Si at 2.67 to 2.85 Å, where Si had 4 Si at 2.36 Å, and lies 1.0 Å off the site, and 2 Si atoms have moved 0.7 Å away from the defect's site.", "No figures are given for its capture of a hole at a charge of −1, since the atoms' relaxation between the two charges was calculated only in the first supercell, whose k-point can distort them falsely.", "The supercell's shape and volume were held, and the strain around this Er reaches its images, so the formation energies may be too high or too low.", "The charge 0 is stable by only 0.11 eV, which is within this method's error, so it may not be stable at all. At a charge of +1 and 0 the larger supercell changed the energy by far more than is usual, which may come from the first cell's k-point or from a change of structure, so the energies and levels there are less sure. Only the nearest neighbours are listed, so longer bonds may be left out.", "The remaining notes are on the crystal's structure and ground state.", "At its size, the gap in r²SCAN is typically 20 to 40% too narrow, by our tests, and can be under half the real one."]}, "run_times": {"this_property": ["Our DFT code, r²SCAN single point (2 atoms, 6×6×6 k-mesh): 5 s on 4 vCPUs (Intel Xeon).", "Our DFT code, HSE06 single point with band energies (2 atoms, 7×7×7 k-mesh, bands at 3 k-points): 4 s on 16 vCPUs (Intel Xeon).", "Our DFT code, r²SCAN single point with band energies (2 atoms, 432 k-points, bands at 4 k-points): 5 s on 4 vCPUs (Intel Xeon).", "Our DFT code, r²SCAN DFPT Γ-point phonons, permittivity and Born charges with their ground state (2 atoms, 7×7×7 k-mesh, 12×12×12 k-mesh for the density and further k-points of its own for the field's response): 14 s on 4 vCPUs (Intel Xeon).", "pydefect, finite-size charge corrections, 12 runs: 2 to 3 s each on 4 vCPUs (AMD EPYC), summing to 31 s.", "Its runs, timed or not, include those on the perfect crystal, and any on an element, but not those behind its hull of competing phases."]}}